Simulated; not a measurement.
{"formula": "Ba3Sr2Mg", "space_group": "Cmmm", "property": "electric field gradients and quadrupole couplings", "method": {"name": "r²SCAN", "program": "dft", "known_error": "In our tests on 74 crystals, none a known magnet or with a U, 83 quadrupole couplings lay typically 10% from the measured ones, but small ones can be far off, and in four salts with nearly degenerate d orbitals Fe's Mössbauer splittings were mostly 1.6 to 3 times too large."}, "notes": ["The gradients are for atoms at rest. Vzz is the tensor's principal value of largest size. A coupling is the size of eQVzz/h, for the isotope's tabulated quadrupole moment Q (Stone, IAEA, INDC(NDS)-0833, 2021). A site's number counts its element's sites in the structure's order."], "caution": "Some of these results are doubtful; see the notes after them.", "values": {"sites": {"Ba1": {"Vzz_1e21_V_per_m2": 3.18, "asymmetry": 0.2, "isotope": "137Ba", "quadrupole_coupling_size_MHz": 18.2, "highest_NQR_line_MHz": 9.14}, "Ba2": {"Vzz_1e21_V_per_m2": 2.78, "asymmetry": 0.13, "isotope": "137Ba", "quadrupole_coupling_size_MHz": 15.9, "highest_NQR_line_MHz": 7.97}, "Sr1": {"Vzz_1e21_V_per_m2": -2.33, "asymmetry": 0.84, "isotope": "87Sr", "quadrupole_coupling_size_MHz": 17.2, "highest_NQR_line_MHz": 2.69}, "Sr2": {"Vzz_1e21_V_per_m2": -2.16, "asymmetry": 0.42, "isotope": "87Sr", "quadrupole_coupling_size_MHz": 15.9, "highest_NQR_line_MHz": 2.61}, "Sr3": {"Vzz_1e21_V_per_m2": 1.19, "asymmetry": 0.19, "isotope": "87Sr", "quadrupole_coupling_size_MHz": 8.8, "highest_NQR_line_MHz": 1.46}, "Mg": {"Vzz_1e21_V_per_m2": -0.52, "asymmetry": 0.88, "Vzz_axis": "along a", "isotope": "25Mg", "quadrupole_coupling_size_MHz": 2.51, "highest_NQR_line_MHz": 0.678}}}, "structure": {"cell": {"a": 6.39, "b": 19.727, "c": 10.432}, "sites": [["Ba", "4k", 0, 0, 0.2737], ["Ba", "8n", 0, 0.3232, 0.2958], ["Sr", "2b", 0.5, 0, 0], ["Sr", "2c", 0.5, 0, 0.5], ["Sr", "4i", 0, 0.1687, 0], ["Mg", "4j", 0, 0.1488, 0.5]], "relaxed_in": "r²SCAN", "starting_structure": "a calculated one from the Alexandria database"}, "ground_state": {"method": "r²SCAN", "program": "dft", "energy_above_hull_meV_per_atom": 43, "magnetic_order": "antiferromagnetic"}, "notes_on_the_results": {"notes": ["The run for the nuclei lost most of the crystal's weak moments, so its values aren't those of the magnetic state.", "At Ba1, Ba2, Sr1, Sr2 and Sr3, a coarser mesh of k-points may change the gradient by up to a quarter, or by 0.04 × 10²¹ V/m² where it is small.", "Where the asymmetry is near 1, Vzz's sign and axis say little.", "The remaining notes are on the crystal's structure and ground state.", "DFT often gives a metal weak moments that the real one lacks, so this one's may not be real."]}, "run_times": {"this_property": ["r²SCAN single point with electric field gradients, 2 runs (24 atoms, spin-polarised): 5.5 min (72 k-points) and 7.8 min (162 k-points) on 16 vCPUs (AMD EPYC)."]}}